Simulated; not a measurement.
{"property": "core-level binding energies and their shifts (XPS)", "surface": "bare β-Si₃N₄(0001)", "species": "AlMe2(OiPr) (isopropoxodimethylaluminium), after a reaction on the surface. It is split into Al (bonded to the surface's N), 2 × CH3 (bonded to the surface's Si) and C3H7O (bonded to the surface's Si). Within the adsorbate 2 Al–C and 1 Al–O bonds opened.", "structure_from": "r²SCAN+rVV10 in our DFT code relaxed it, after a search with a learned potential. That search was for the whole adsorbate and met this product on the way, so other products may lie lower, and the barrier to it wasn't calculated. In that functional it lies at -7.83 eV from the clean slab and the free adsorbate.", "series": ["Core levels of the products of the adsorption of compounds of Al on bare β-Si₃N₄(0001), changing the ligands", "Core levels of the products of the adsorption of AlMe2(OiPr) on β-Si₃N₄(0001), changing how the surface is ended"], "slab": "The slab was cut from the bulk crystal, with five atomic planes. Its lowest layers are held at the bulk's places, and their cut bonds are capped with H. Its top was annealed with the learned potential PET-MAD-S 1.6, and r²SCAN+rVV10 then chose among several forms. Here its cell has 45 Si, 60 N, 31 H, Al, 5 C and O in all, on 1.50 nm², which makes 0.67 of the added species per nm². This is the cleaved face, whose threefold Si and twofold N atoms have states in the gap. The crystal's own narrow channels run straight through the slab, to its held back. The clean face is metastable, as a rearranged form of a slab of 123 atoms lies about 1.5 eV lower in r²SCAN+rVV10.", "definition": "A binding energy is the energy that takes one electron out of that atom's core shell, with the other electrons relaxed and the nuclei held, as in the main line of an X-ray photoelectron spectrum (XPS). It counts from the clean face's vacuum level, with the substrate's own lines held where they are on the clean face, as spectra are aligned in practice. A measured spectrum counts from the sample's Fermi level, and so lies several eV lower, so it's the distances between the lines here, the substrate's included, that compare with one. A shift is this line less the other, so that a positive one is a higher binding energy. Its initial-state part is the change in the depth of the shell's Kohn–Sham level without a hole, and its final-state part is the rest, which is negative where the hole is better screened. Satellites, multiplets and vibrations are left out.", "method": "Plane-wave PAW DFT in VASP 6.6.1, in r²SCAN, HSE06 and PBEsol, all on that one structure, with a cutoff of 450 eV, real-space projectors, Gaussian smearing of 0.05 eV, the Γ point, and the Coulomb kernel cut off across the vacuum. The PAW files are Si_GW, N_GW, H, Al_GW, C and O. Each energy is the difference of two self-consistent total energies, with and without the hole (ΔSCF). The hole is spherical and has no spin, and the rest of the core is frozen. The runs have no spin. The electron leaves the slab. Our own classical correction turns the thin slab, with a hole in every cell, into a thick solid with one hole. It treats the hole as a charge in a layered dielectric (after Komsa and Pasquarello, Phys. Rev. Lett. 110, 095505, 2013), whose permittivity is the slab's own answer to a field in r²SCAN. With a hole the bands' fillings are held, with few or no empty bands, so VASP's warnings of too few bands and of their order are expected. The energy is minimised until a step gains under 3 meV, or for at most 16 steps (twice, if those still gain over 30), in PBEsol from the ground state's orbitals, and then in each other functional from the last one's. That aims at the state which grows out of the ground state, though where the hole pulls an empty level down, electrons can drift into it. Charges are Bader's, from critic2, and count the hole's own. They're only a rough guide to a shift, since a hole makes its atom's basin swell, and the border between two atoms of one element moves easily. So a species' gain of Bader electrons overstates what the hole draws from the slab, most of all where its atom is bonded to the surface. A bond here is a distance within about 0.4 Å of the sum of two covalent radii. For H that is 0.3 Å, so a line's fragment may be named without an H that bridges to the surface.", "scale": "The calculation gives only differences, so each functional is made to match one measured line of each element, which no shift depends on: Al 2p3/2 at 72.7 eV from the Fermi level in aluminium (as given by Preobrajenski et al., 2021), with HSE06 made to match r²SCAN on AlCl3 gas instead; O 1s at 539.9 eV in H2O gas (as given by Ozaki et al., 2016); C 1s at 290.84 eV in CH4 gas (as given by Wang and Chong, 2025); Si 2p3/2 at 107.1 eV in SiH4 gas (our estimate from the 107.3 eV that Ozaki et al., 2016 give for Si 2p, which we take for the doublet's centre); N 1s at 405.52 eV in NH3 gas (as given by Jana and Herbert, 2023). ", "known_errors": "Our lab check was on OH, water and small molecules on oxides, half of them on TiO₂. r²SCAN missed 14 measured shifts between two lines of one element in one sample by 0.30 eV on average, or 11% of their mean size (HSE06 by 0.31 eV and PBEsol by 0.29 eV), and by 1.1 at most, and had the right sign in 14 of the 14 of 0.2 eV or more. It missed 4 distances between lines of unlike elements by 0.34 eV on average, or 0.16% (HSE06 by 0.26 eV and PBEsol by 0.53 eV), and by 0.5 at most. That met our own marks. It had no case like this one, with such a species on this sort of substrate, so these values' errors may be larger. The scale of Al is set in a metallic crystal, and carries over to other materials less well. On such scales r²SCAN's binding energies of gases were off from measurements by -0.1 to +0.1 eV for Sn, -1.2 to -0.3 eV for Ti, -1.1 to -0.3 eV for Cr, +0.3 to +0.4 eV for Fe and +0.2 to +0.9 eV for Co (at most 0.3%), and no other element was tested. A distance between such a line and another element's has that error too, and shifts between like compounds should be surer. On the molecules by which we chose the PAW files, r²SCAN's shifts differed on average from those of all-electron PySCF, whose whole core relaxes, by 0.15 eV for Al (6%; 6 molecules; 0.09 eV in the final-state part alone), 0.03 eV for O (2%; 8 molecules; 0.05 eV in the final-state part alone), 0.05 eV for C (1%; 10 molecules; 0.03 eV in the final-state part alone), 0.18 eV for Si (7%; 6 molecules; 0.11 eV in the final-state part alone) and 0.04 eV for N (1%; 8 molecules; 0.02 eV in the final-state part alone). In tests on a few insulators and semiconductors, a line moved by 0.03 eV on average and 0.16 at most with the holes twice as far apart, at the same coverage (21 holes, in PBEsol); by 0.03 eV on average and 0.10 at most with a thicker slab (9 holes, in PBEsol); by 0.01 eV on average and 0.08 at most with a finer k-mesh (15 holes, in PBEsol); by 0.03 eV on average and 0.13 at most with a cutoff of 600 eV and exact projectors (9 holes, in r²SCAN). Between our thin slabs of one compound, the distance of the substrate's own lines from each other varies by up to about 0.4 eV (0.7 in SrTiO₃). No shift of a surface species from a free molecule was checked against measurements, and such a one also has the error of the face's vacuum level. The lines are for this coverage, and include the field of the species in the other cells. In three PBEsol tests outside metals, a quarter of the coverage moved a line by 0.14 to 0.37 eV, or 14 to 27% of the species' change to the vacuum level. A line also depends on its structure: bonds 0.02 Å shorter moved one molecule's Hf 4f by 0.22 eV.", "substrate": {"about": "Its own lines are of a hole on one atom near the clean slab's middle, which is only 3 Å under its outermost atoms, moved by their initial-state shifts to the mean of that element's atoms there.", "binding_energy_eV": {"Si 2p3/2": {"r²SCAN": 106.81, "HSE06": 106.81, "PBEsol": 106.73}, "N 1s": {"r²SCAN": 402.64, "HSE06": 402.66, "PBEsol": 402.81}}, "standard_deviation_of_those_atoms'_levels_in_r²SCAN_eV": {"Si": 0.15, "N": 0.25}, "electronic_permittivity_in_the_slab's_middle_in_r²SCAN": 4.3, "change_of_the_vacuum_level_from_the_clean_face's_in_r²SCAN_eV": -0.75}, "lines": [{"line": "Al 2p3/2", "atom": "Al1", "which_is": "Al, bonded to 3 N of the surface", "atoms_like_it_with_itself": 1, "bond_lengths_ang": {"surface N": [1.87, 1.88, 1.89]}, "height_over_the_clean_face's_outermost_heavy_atom_ang": -0.2, "binding_energy_eV": {"r²SCAN": 80.4, "HSE06": 80.37, "PBEsol": 80.21}, "shifts": [{"from": "free AlMe2(OiPr)'s Al bonded to O and 2 C", "eV": {"r²SCAN": 0.96, "HSE06": 0.94, "PBEsol": 0.84}, "initial-state_part_in_r²SCAN_eV": 2.66, "final-state_part_in_r²SCAN_eV": -1.7}], "in_r²SCAN": {"bader_charge_without_and_with_the_hole_e": [2.38, 2.51], "species'_gain_of_bader_electrons_with_the_hole": 0.71, "correction_for_the_hole's_images_already_included_eV": 1.9}}, {"line": "O 1s", "atom": "O2", "which_is": "O in C3H7O, bonded to C, and to Si of the surface", "atoms_like_it_with_itself": 1, "bond_lengths_ang": {"C": [1.44], "surface Si": [1.62]}, "height_over_the_clean_face's_outermost_heavy_atom_ang": 1.2, "binding_energy_eV": {"r²SCAN": 537.44, "HSE06": 537.38, "PBEsol": 537.55}, "shifts": [{"from": "free AlMe2(OiPr)'s O bonded to C and Al", "eV": {"r²SCAN": 0.64, "HSE06": 0.63, "PBEsol": 0.63}, "initial-state_part_in_r²SCAN_eV": 1.88, "final-state_part_in_r²SCAN_eV": -1.24}], "in_r²SCAN": {"bader_charge_without_and_with_the_hole_e": [-1.44, -0.83], "species'_gain_of_bader_electrons_with_the_hole": 0.2, "correction_for_the_hole's_images_already_included_eV": 2.09}}, {"line": "C 1s", "atom": "C3", "which_is": "C in CH3, bonded to 3 H, and to Si of the surface", "atoms_like_it_with_itself": 2, "bond_lengths_ang": {"H": [1.09, 1.09, 1.09], "surface Si": [1.87]}, "height_over_the_clean_face's_outermost_heavy_atom_ang": 1.4, "binding_energy_eV": {"r²SCAN": 289.5, "HSE06": 289.51, "PBEsol": 289.56}, "shifts": [{"from": "free AlMe2(OiPr)'s C bonded to 3 H and Al", "eV": {"r²SCAN": -0.08, "HSE06": -0.11, "PBEsol": -0.12}, "initial-state_part_in_r²SCAN_eV": 1.19, "final-state_part_in_r²SCAN_eV": -1.27}], "in_r²SCAN": {"bader_charge_without_and_with_the_hole_e": [-0.72, -1.4], "species'_gain_of_bader_electrons_with_the_hole": 0.25, "correction_for_the_hole's_images_already_included_eV": 2.08}}, {"line": "C 1s", "atom": "C4", "which_is": "C in C3H7O, bonded to H, O and 2 C", "atoms_like_it_with_itself": 1, "bond_lengths_ang": {"H": [1.1], "O": [1.44], "C": [1.51, 1.52]}, "height_over_the_clean_face's_outermost_heavy_atom_ang": 2.4, "binding_energy_eV": {"r²SCAN": 292.22, "HSE06": 292.25, "PBEsol": 292.23}, "shifts": [{"from": "free AlMe2(OiPr)'s C bonded to H, O and 2 C", "eV": {"r²SCAN": 0.32, "HSE06": 0.32, "PBEsol": 0.29}, "initial-state_part_in_r²SCAN_eV": 1.29, "final-state_part_in_r²SCAN_eV": -0.97}], "in_r²SCAN": {"bader_charge_without_and_with_the_hole_e": [0.59, -0.52], "species'_gain_of_bader_electrons_with_the_hole": 0.15, "correction_for_the_hole's_images_already_included_eV": 2.26}}, {"line": "C 1s", "atom": "C5", "which_is": "C in C3H7O, bonded to 3 H and C", "atoms_like_it_with_itself": 2, "bond_lengths_ang": {"H": [1.09, 1.09, 1.09], "C": [1.51]}, "height_over_the_clean_face's_outermost_heavy_atom_ang": 2.1, "binding_energy_eV": {"r²SCAN": 289.85, "HSE06": 289.83, "PBEsol": 289.85}, "shifts": [{"from": "free AlMe2(OiPr)'s C bonded to 3 H and C", "eV": {"r²SCAN": -0.45, "HSE06": -0.47, "PBEsol": -0.47}, "initial-state_part_in_r²SCAN_eV": 0.66, "final-state_part_in_r²SCAN_eV": -1.11}], "in_r²SCAN": {"bader_charge_without_and_with_the_hole_e": [0.01, -1.13], "species'_gain_of_bader_electrons_with_the_hole": 0.11, "range_of_the_like_atoms'_initial-state_shifts_from_this_one_eV": [0.0, 0.32], "correction_for_the_hole's_images_already_included_eV": 2.23}}, {"line": "Si 2p3/2", "atom": "Si6", "which_is": "surface Si bonded to 3 N, and to O of the species", "atoms_like_it_with_itself": 1, "bond_lengths_ang": {"N": [1.71, 1.76, 1.77], "species O": [1.62]}, "height_over_the_clean_face's_outermost_heavy_atom_ang": -0.2, "binding_energy_eV": {"r²SCAN": 107.55, "HSE06": 107.58, "PBEsol": 107.43}, "shifts": [{"from": "the substrate's own line", "eV": {"r²SCAN": 0.74, "HSE06": 0.77, "PBEsol": 0.71}, "initial-state_part_in_r²SCAN_eV": 0.61, "final-state_part_in_r²SCAN_eV": 0.13}], "in_r²SCAN": {"bader_charge_without_and_with_the_hole_e": [3.1, 3.07], "correction_for_the_hole's_images_already_included_eV": 1.93}}, {"line": "N 1s", "atom": "N7", "which_is": "surface N bonded to 2 Si, and to Al of the species", "atoms_like_it_with_itself": 3, "bond_lengths_ang": {"Si": [1.71, 1.72], "species Al": [1.88]}, "height_over_the_clean_face's_outermost_heavy_atom_ang": -0.4, "binding_energy_eV": {"r²SCAN": 402.4, "HSE06": 402.45, "PBEsol": 402.59}, "shifts": [{"from": "the substrate's own line", "eV": {"r²SCAN": -0.24, "HSE06": -0.21, "PBEsol": -0.22}, "initial-state_part_in_r²SCAN_eV": -0.23, "final-state_part_in_r²SCAN_eV": -0.01}], "in_r²SCAN": {"bader_charge_without_and_with_the_hole_e": [-2.29, -1.71], "range_of_the_like_atoms'_initial-state_shifts_from_this_one_eV": [0.0, 0.19], "correction_for_the_hole's_images_already_included_eV": 1.89}}, {"line": "Si 2p3/2", "atom": "Si8", "which_is": "surface Si bonded to 3 N, and to C of the species", "atoms_like_it_with_itself": 2, "bond_lengths_ang": {"N": [1.72, 1.77, 1.79], "species C": [1.87]}, "height_over_the_clean_face's_outermost_heavy_atom_ang": -0.2, "binding_energy_eV": {"r²SCAN": 106.93, "HSE06": 106.95, "PBEsol": 106.86}, "shifts": [{"from": "the substrate's own line", "eV": {"r²SCAN": 0.12, "HSE06": 0.14, "PBEsol": 0.14}, "initial-state_part_in_r²SCAN_eV": 0.07, "final-state_part_in_r²SCAN_eV": 0.05}], "in_r²SCAN": {"bader_charge_without_and_with_the_hole_e": [2.98, 2.61], "range_of_the_like_atoms'_initial-state_shifts_from_this_one_eV": [0.0, 0.07], "correction_for_the_hole's_images_already_included_eV": 1.92}}], "agreement_of_the_functionals": {"shifts_whose_sign_they_agree_on": 7, "shifts_whose_sign_they_disagree_on": 0, "other_shifts_within_0.1_eV_of_zero_in_one_or_more": 1, "their_mean_span": "0.04 eV, or 10% of the shifts' mean size"}, "clean_face's_top_atoms'_binding_energies_in_r²SCAN_eV": ["N bonded to 3 Si, 0.0 Å deep: 404.16", "Si bonded to 3 N, 0.5 Å deep: 107.24", "N bonded to 2 Si, 0.2 Å deep: 401.74", "Si bonded to 4 N, 1.6 Å deep: 106.64", "N bonded to 3 Si, 1.7 Å deep: 402.12", "N bonded to 3 Si, 1.7 Å deep: 402.98"], "structure": {"about": "In Å, with z along the outward normal. The atoms with lines are numbered, and the rest of the species and the slab's nearest atoms follow.", "cell_ang": [[13.158, 0.0, 0.0], [-6.579, 11.395, 0.0], [0.0, 0.0, 22.0]], "atoms": ["Al1 0.00 0.00 0.00", "O2 1.71 1.37 1.41", "C3 -2.36 1.15 1.65", "C4 2.53 1.17 2.58", "C5 3.60 0.12 2.34", "Si6 1.49 2.19 0.03", "N7 -0.18 1.87 -0.17", "Si8 1.03 -2.52 0.03", "H -2.41 2.23 1.55", "H -1.39 0.90 2.09", "H -3.13 0.83 2.36", "C 0.10 -2.64 1.65", "H 0.71 -3.23 2.33", "H -0.87 -3.12 1.55", "H -0.07 -1.66 2.12", "C 3.10 2.48 3.09", "H 3.52 2.32 4.09", "H 2.33 3.25 3.16", "H 3.91 2.83 2.45", "H 1.82 0.79 3.32", "H 3.15 -0.82 2.04", "H 4.29 0.45 1.56", "H 4.16 -0.03 3.26", "Si -1.22 2.34 -1.46", "N 1.63 -0.92 -0.15", "N 2.12 3.83 0.20", "N 0.15 -2.62 -1.50", "N 2.05 1.44 -1.47", "N 2.19 -3.86 0.17", "Si -2.72 0.27 0.04", "N -1.58 -1.03 -0.13", "N 4.55 2.41 -0.01", "N -4.50 2.76 -0.01", "N -2.41 1.08 -1.50", "N -4.47 -0.07 0.17", "N -0.26 -5.28 0.00", "N -0.27 2.33 -2.93", "Si 1.33 -5.30 -0.25", "Si 3.79 3.80 -0.26", "Si 2.56 -0.23 -1.43", "Si 1.47 2.18 -2.93", "Si 1.10 -2.46 -2.93", "Si -1.52 -2.19 -1.43", "N 4.28 -0.07 -1.35", "N -2.21 3.75 -1.36", "Si 1.32 5.27 -0.26", "Si 3.83 -3.89 -0.27"]}, "run_times": ["the ground state of a slab in VASP, in PBEsol and then r²SCAN and then HSE06, with its answer to a field (143 atoms): 1,590 s on 16 vCPUs (AMD EPYC).", "a core hole of a slab in VASP, in PBEsol and then r²SCAN and then HSE06, 8 runs (143 atoms): 652 to 875 s each on 16 vCPUs (AMD EPYC, Intel Xeon)."]}